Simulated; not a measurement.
{"formula": "CaCu2GaF8", "space_group": "C2/m", "property": "dielectric response", "method": {"name": "PBEsol+U (U = 7 eV on Cu) perturbation theory, at 0 K", "program": "dft", "known_error": "In our tests of PBEsol on magnetic insulators, nearly all with a U, the electronic permittivity was typically 17% above the measured one (17 crystals, whose mean errors ran from 5 to 40%), and the static one typically 15% off, mostly too high, and at worst by about 43% (19, many measured at room temperature)."}, "notes": ["HSE06, or a U, can also open a gap in a crystal that is really a metal, and an insulator's response then doesn't apply to it.", "The remaining notes are on the crystal's structure and ground state.", "Without a U, r²SCAN can turn an insulating oxide or halide with moments into a metal.", "r²SCAN can give a metal moments that are too large, or that the real one lacks, and can choose the wrong order."], "caution": "Some of these results are doubtful; see the notes after them.", "structure": {"cell": {"a": 6.893, "b": 6.727, "c": 6.633, "beta": 95.32}, "sites": [["Ca", "2a", 0, 0, 0], ["Cu", "4i", 0.4836, 0, 0.7425], ["Ga", "2c", 0, 0, 0.5], ["F", "4i", 0.2755, 0, 0.518], ["F", "4i", 0.3186, 0, 0.0277], ["F", "8j", 0.0042, 0.1909, 0.7129]], "relaxed_in": "r²SCAN", "starting_structure": "a calculated one from the Alexandria database"}, "values": {"static_permittivity": null, "electronic_permittivity": null, "ionic_permittivity": null, "refractive_index": null, "principal_refractive_indices": null, "birefringence": null, "reflectance_below_the_gap": null, "electronic_polarisability_Å3_per_formula_unit": null, "static_permittivity_tensor": null, "electronic_permittivity_tensor": null, "born_charges_e": null, "infrared_active_frequencies_cm-1": null, "permittivity_that_each_adds": null, "other_optical_frequencies_cm-1": null, "highest_polar_longitudinal_frequency_cm-1": null}, "ground_state": {"method": "r²SCAN", "program": "dft", "energy_above_hull_meV_per_atom": 83, "magnetic_order": "ferromagnetic", "kind_of_order_is_decided_in_this_method": false}, "notes_on_the_results": {"notes": ["No permittivity is given. In r²SCAN the gap is under 0.3 eV, so the crystal was relaxed again in PBEsol+U, with a U of 7 eV on Cu. These results are for that crystal, and the structure that is given is the one from which it began. The new cell is 0.2% larger. In PBEsol+U the crystal has no gap, so it screens a steady field completely.", "The crystal has no gap in r²SCAN, and a separate run found one of 0.16 eV in HSE06.", "The remaining notes are on the crystal's structure and ground state.", "The magnetic order is undecided, since the lowest states are too close to rank with confidence.", "The ground state's Fermi level lies about 0.2 eV above a gap of about 0.7 eV, with 1 electron between them for every 12 atoms, and about 0.1 eV below a gap of about 1.4 eV, with 1 hole between them for every 12 atoms."]}, "run_times": {"this_property": ["PBEsol+U single point, 4 runs (12 atoms, spin-polarised): from 9 s to 19 s (both of those: 64 k-points) on 4 vCPUs (Intel Xeon), summing to 51 s.", "PBEsol+U single point (12 atoms, 605 k-points, spin-polarised): 33 s on 16 vCPUs (Intel Xeon).", "PBEsol+U search for the lowest filling of the orbitals, 2 runs (12 atoms, 18 k-points, spin-polarised, light settings): 9 to 46 s each on 4 vCPUs (Intel Xeon).", "PBEsol+U relaxation (12 atoms, 256 k-points, spin-polarised, 9 steps): 45 s on 16 vCPUs (Intel Xeon).", "PBEsol+U single point with band energies, 2 runs (12 atoms, 605 k-points, spin-polarised): 19 s (bands at 20 k-points) and 41 s (bands at 411 k-points) on 16 vCPUs (Intel Xeon).", "Together these used 44 vCPU-minutes."]}}